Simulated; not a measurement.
{"formula": "Rb3TlTe2", "space_group": "Ibam", "property": "spin–orbit splittings at the band edges", "method": {"name": "r²SCAN with spin–orbit coupling", "program": "dft", "known_error": "In our tests on 11 semiconductors with no atom heavier than tellurium, r²SCAN's split-off energies were typically 5% under the measured ones (in Carrier and Wei, arXiv:cond-mat/0403409), while its gaps are usually too narrow, and its spin splittings have had only one test against measurement (Sakano et al., arXiv:1205.3005)."}, "notes": ["The bands, and so the gap, were made self-consistent with spin–orbit coupling, with no atom moved.", "The crystal has an inversion, which with time reversal keeps every level twofold, so no band's spins are split.", "Coordinates of k are in the reciprocal axes of the conventional cell.", "The remaining notes are on the crystal's structure and ground state.", "The gap in r²SCAN+rVV10 is typically 20 to 30% too narrow, by our tests."], "values": {"r²SCAN_gap_without_the_coupling_eV": 1.44, "r²SCAN_gap_with_the_coupling_eV": 1.34, "valence_top_at": "near k = (0.38, 0.96, 0)", "conduction_bottom_at": "near k = (0.23, 0.98, 0)", "valence_spin_splitting_meV": 0, "valence_spin_splitting_coefficient_α_eV_Å": 0, "conduction_spin_splitting_meV": 0, "conduction_spin_splitting_coefficient_α_eV_Å": 0}, "structure": {"cell": {"a": 7.532, "b": 18.305, "c": 7.485}, "sites": [["Rb", "4a", 0, 0, 0.25], ["Rb", "8j", 0.24, 0.3224, 0], ["Tl", "4b", 0.5, 0, 0.25], ["Te", "8j", 0.2391, 0.6242, 0]], "relaxed_in": "r²SCAN+rVV10", "starting_structure": "a calculated one from the Alexandria database"}, "ground_state": {"method": "r²SCAN+rVV10", "program": "dft", "energy_above_hull_meV_per_atom": 38, "magnetic_order": "none"}, "notes_on_the_results": {"notes": ["Without the coupling, neither edge is a threefold level that lies clear of the other bands, so no split-off energy is given."]}, "run_times": {"this_property": ["r²SCAN single point, 2 runs (12 atoms): 11 s (3×3×3 k-mesh) and 44 s (75 k-points) on 4 vCPUs (Intel Xeon).", "r²SCAN single point with band energies, 2 runs (12 atoms, 3×3×3 k-mesh): 11 s (bands at 40 k-points) and 14 s (bands at 47 k-points) on 16 vCPUs (Intel Xeon).", "r²SCAN+SOC single point with band energies (12 atoms, 3×3×3 k-mesh, with a search for the band edges over many further k-points): 19 s on 16 vCPUs (Intel Xeon).", "Together these used 15 vCPU-minutes."]}}